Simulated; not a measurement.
{"material": "Pm-3m Ti₃InN(100) on Im-3m Fe(100)", "family": "joints between two conductors", "design": {"substrate": "Fe", "film": "Ti3InN", "fit": 1}, "method": "One abrupt interface between two stoichiometric slabs in vacuum, at 0 K, with the film strained to the substrate. Indices are on the axes of each space group's standard setting. Each crystal was relaxed beforehand in r²SCAN+rVV10 in VASP. The learned potential PET-MAD ranked its faces and endings, and with D3 chose the arrangement, and but for magnetic metals and some other magnets set the film's thinning and inner displacements and each slab's far face, which DFT holds as they are. r²SCAN+rVV10 in our DFT code (PAW, 480 eV, dipole correction) relaxed up to 6 Å on each side of the interface, and the same atoms of each slab alone, for up to three pairs of endings. The values are those of the pair with the highest work of separation less the cost of its two cuts, which is the potential's less what the bare slabs gain in DFT.", "check_against_measurements": {"summary": "The works were compared with published values for 30 pairs. The 6 pairs of solid elements, whose values rest on estimated surface energies, were 0.27 J/m² off (root mean square), but the 24 of a metal on a carbide, nitride or boride, mostly measured as liquid drops and then raised by 28% (the median by which the solid metals' calculated surface energies exceed their liquids' measured surface tensions), were 1.3 J/m² too high on average, and their differences hardly beat predicting none (1.15 against 1.26 J/m²). The work functions of 41 faces, nearly all of elements, were 0.31 eV off, and 0.11 eV too low on average. Works between other compounds, and the distance, are unchecked. About a fifth of the library was added after this comparison: most of its magnets, ordered alloys and semimetals, every crystal of over 24 atoms, and those with Pr, Nd or a noble gas.", "properties": {"work of separation": {"bar": "missed, with an error in a change of 1.18 J/m², against a bar of 0.45 and 1.44 for predicting no change", "least_change_taken_as_resolved": "1.45 J/m²"}, "contact potential": {"bar": "missed, with an error in a change of 0.41 eV, against a bar of 0.30 and 0.82 for predicting no change", "least_change_taken_as_resolved": "0.45 eV"}}}, "warnings": ["Nothing tests how far the two crystals would react in time, or whether this interface could be grown. Other faces, endings or oxygen contents can give very different values."], "substrate": {"formula": "Fe", "space_group": "Im-3m", "lattice_lengths_A": [2.855, 2.855, 2.855], "face": "(100)", "cells_in_the_ending": 1, "outer_planes_before_relaxing": "Fe, Fe at 1.4 Å, Fe at 2.9 Å", "bare_work_function_eV": 3.81}, "film": {"formula": "Ti3InN", "space_group": "Pm-3m", "lattice_lengths_A": [4.179, 4.179, 4.179], "face": "(100)", "cells_in_the_ending": 1, "outer_planes_before_relaxing": "Ti₂N, TiIn at 2.1 Å", "on_the_relaxed_bare_face": "each element's outermost atom lies at a depth of 0.0 Å for N, 0.3 Å for Ti and 2.3 Å for In", "note": "The lattice lengths are the unstrained crystal's, and the bare levels the strained film's.", "bare_work_function_eV": 3.6}, "fit": "1 cell of Ti₃InN(100) on 2 of Fe(100), with [001] along [01-1], in 16.3 Å² and 33 atoms; the film is strained by −3.4% and −3.4% in the plane and +4.4% along its normal", "values": {"work_of_separation_J_per_m2": 4.89, "shortest_distance_across_A": 2.02, "contact_potential_eV": -0.21}, "standard_errors": {}, "definitions": {"work_of_separation_J_per_m2": "The energy to part the interface into two relaxed slabs, with the film still strained.", "shortest_distance_across_A": "The shortest distance between an atom of the substrate and one of the film.", "contact_potential_eV": "The film's work function less the substrate's, on the bare faces that join."}, "search": ["the learned potential PET-MAD, with D3's dispersion, relaxed 32 placings of 2 pairs of endings, and has a work of separation of 7.56 J/m² for this one", "Ti₃InN ends, before relaxing and in one cell of its face, in Ti₂N, TiIn at 2.1 Å", "the potential has no spin, and was given Cr in place of Fe", "in the search, ferromagnetic Fe kept its bulk's structure throughout"], "other_endings": [], "bonding": "shortest distance across 2.02 Å (N–Fe, the film's atom first); contacts within 1.17 times their covalent radii and 0.7 Å of both atoms' shortest: N–Fe 6.1 per nm² at 2.02 Å, Ti–Fe 61.3 per nm² at 2.58–3.03 Å", "structure": {"cell_A": [[2.855, 2.855, 0.0], [-2.855, 2.855, 0.0], [0.0, 0.0, 38.4]], "symbols": "Fe Fe Fe Fe Fe Fe Fe Fe Fe Fe Fe Fe Fe Fe Fe Fe Fe Fe Ti In Ti Ti N Ti In Ti Ti N Ti In Ti Ti N", "substrate_atoms": 18, "positions_from_the_learned_potential_A": [[0.0, 0.0, 7.1], [1.43, 1.43, 8.53], [0.0, 0.0, 9.96], [1.43, 1.43, 11.39], [0.0, 0.0, 12.81], [1.43, 1.43, 14.24], [0.0, 0.0, 15.67], [1.43, 1.43, 17.1], [0.0, 0.0, 18.52], [0.0, 2.86, 7.1], [-1.43, 1.43, 8.53], [0.0, 2.86, 9.96], [-1.43, 1.43, 11.39], [0.0, 2.86, 12.81], [-1.43, 1.43, 14.24], [0.0, 2.86, 15.67], [-1.43, 1.43, 17.1], [0.0, 2.86, 18.52], [2.84, 2.85, 31.04], [-0.01, 2.85, 31.3], [1.42, 4.28, 29.04], [1.42, 1.42, 29.04], [2.84, 2.85, 28.93], [2.85, 2.85, 26.83], [-0.01, 2.85, 26.82], [1.42, 4.28, 24.68], [1.42, 1.42, 24.68], [2.84, 2.85, 24.68], [2.85, 2.85, 22.55], [-0.01, 2.85, 22.54], [1.42, 4.28, 20.17], [1.43, 1.43, 20.17], [2.85, 2.85, 20.54]], "relaxed_positions_A": [[0.0, 0.0, 7.1], [1.43, 1.43, 8.53], [0.0, 0.0, 9.96], [1.43, 1.43, 11.39], [0.0, 0.0, 12.81], [1.43, 1.43, 14.24], [-0.0, -0.0, 15.68], [1.43, 1.43, 17.11], [-0.0, -0.0, 18.46], [0.0, 2.86, 7.1], [-1.43, 1.43, 8.53], [0.0, 2.86, 9.96], [-1.43, 1.43, 11.39], [0.0, 2.86, 12.81], [-1.43, 1.43, 14.24], [-0.0, 2.85, 15.67], [-1.43, 1.43, 17.11], [-0.0, 2.85, 18.54], [2.84, 2.85, 31.04], [-0.01, 2.85, 31.3], [1.42, 4.28, 29.04], [1.42, 1.42, 29.04], [2.84, 2.85, 28.93], [2.85, 2.85, 26.83], [-0.01, 2.85, 26.82], [1.42, 4.28, 24.68], [1.42, 1.42, 24.68], [2.85, 2.85, 24.66], [2.85, 2.85, 22.52], [-0.01, 2.85, 22.48], [1.42, 4.28, 20.14], [1.42, 1.43, 20.14], [2.85, 2.85, 20.48]], "largest_force_eV_per_A": 0.042}, "run_times": ["structure search with the learned potential PET-MAD and D3 (33 atoms): 54 s on 16 vCPUs (AMD EPYC).", "r²SCAN+rVV10 relaxation of a slab in our DFT code, 3 runs (15 to 33 atoms): 34 to 246 s each on 16 vCPUs (Intel Xeon).", "r²SCAN+rVV10 single point of a slab in our DFT code, 3 runs (15 to 33 atoms): 26 to 238 s each on 16 vCPUs (Intel Xeon)."]}